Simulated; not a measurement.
{"formula": "ScAl7N8", "space_group": "Cm", "property": "a dopant's or impurity's charge states, levels and formation energy", "of": {"defect": "Li on Al's site", "site": ["Al", "2a", 0.5068, 0, 0.0055]}, "series": ["Guests on Al's site in ScAl7N8 (Cm)", "Li on Al's site in different crystals"], "results": {"r²SCAN": {"method": {"name": "r²SCAN supercell at one k-point, searched from several starting structures in PBEsol, corrected for its size, and set against HSE06's band edges, with the energies of the states that are stable or nearly so from a larger supercell of 128 atoms", "program": "VASP 6.6.1 for the supercells and the alignment of the band edges, and our DFT code for the host's permittivities, gap in HSE06 and competing phases, with our own scripts for the search, the relaxations and the size correction", "known_error": "As it's run here, against 16 measured levels of s and p elements on a site (12 in Si or Ge), this method was 0.09 eV off on average, or 7% of the gap (34% at worst), where guessing mid-gap is 31% off. That passed our mark. It gave no value for 2 more. The tests of the method as it's run here weren't blind: the calculation, and our rules for which values count, were refined after results on those cases had been seen, though nothing was fitted to them. Localised holes have come out as much as 0.8 eV too deep, which for Zn in Ga₂O₃ was 108% of the measured depth. Formation energies were checked only for 8 interstitial 3d metals in Si, and were 0.43 eV (16%) from measured ones on average, and mostly too low.", "formation_energies": "They are VASP's, all lowered by 0.04 eV, which is our DFT code's difference from it on single points at a charge of −2, each with its own elements. That is because VASP's PAW files here are lighter."}, "values": {"host_band_gap_in_HSE06_eV": 5.35, "stable_charges": null, "transition_levels": [{"charges": "+2/+1", "above_valence_band_eV": 0.53, "below_conduction_band_eV": 4.81}, {"charges": "+1/0", "above_valence_band_eV": null, "below_conduction_band_eV": null}, {"charges": "0/-1", "above_valence_band_eV": null, "below_conduction_band_eV": null}, {"charges": "-1/-2", "rests_on": "the carrier's orbital in the distorted cell without it, which avoids self-interaction", "above_valence_band_eV": 1.99, "below_conduction_band_eV": 3.35, "kind": "hole localised at the defect"}], "formation_energy_with_fermi_level_at_valence_band_top_eV": {"+2": 2.95, "+1": 3.48, "0": null, "-1": 5.38, "-2": 7.38}, "formation_energy_with_fermi_level_in_mid_gap_eV": 2.03, "growth_for_these_energies": {"favours_the_defect": "most", "chemical_potentials_from_elements_at_0_K_eV": {"Li": -0.56, "Al": -2.23}, "in_equilibrium_with": ["the phases into which the crystal would decompose, in its place", "N₂ gas at 1000 K and 1 bar", "solid Li₃AlN₂ from the Materials Project", "solid AlN from the Materials Project"]}, "unpaired_electrons": {"+2": 2, "+1": 1, "0": 0, "-1": 1, "-2": 0}, "capture_of_a_carrier": {"charge_before": -1, "captures": "electron", "zero_phonon_line_eV": 3.35, "relaxation_energy_eV": 0.63, "mean_phonon_energy_meV": 72, "huang_rhys_factor": 8.7, "classical_barrier_to_nonradiative_capture_eV": 2.93, "emission_peak_if_radiative_eV": 2.72, "emission_width_at_300_K_eV": 0.54}}, "bader_charges": {"method": "Bader's partition of r²SCAN's density in our DFT code, on VASP's structures and spins, in units of e. They are usually much smaller than formal charges.", "by_the_cell's_charge": {"+3": {"guest": 0.86, "atom_that_it_replaces": 2.5, "nearest_neighbours": [{"element": "N", "count": 4, "mean_charge": -1.46, "in_the_perfect_crystal": -2.42}]}, "+2": {"guest": 0.86, "atom_that_it_replaces": 2.5, "nearest_neighbours": [{"element": "N", "count": 4, "mean_charge": -1.64, "in_the_perfect_crystal": -2.42}]}, "+1": {"guest": 0.86, "atom_that_it_replaces": 2.5, "nearest_neighbours": [{"element": "N", "count": 4, "mean_charge": -1.85, "in_the_perfect_crystal": -2.42}]}, "−2": {"guest": 0.87, "atom_that_it_replaces": 2.5, "nearest_neighbours": [{"element": "N", "count": 4, "mean_charge": -2.35, "in_the_perfect_crystal": -2.42}]}}}, "second_code": {"method": "Our DFT code repeated the stable states in r²SCAN as single points on VASP's structures and spins, with its own PAW files and its own energies of the elements. It then searched each for a lower electronic state, with the spin free and the atoms held. The structures, the band edges, any change in a larger supercell and any hydrogen-like estimate are taken from the first calculation, so those aren't checked. For a localised carrier only the closed shell at its structure was repeated, since its energy is taken from that.", "levels_above_valence_band": {"(+2/+1)": {"VASP_eV": 0.53, "dft_eV": 0.58, "difference_as_percent_of_the_gap": 0.8}, "(−1/−2)": {"VASP_eV": 1.99, "dft_eV": 1.97, "difference_as_percent_of_the_gap": -0.5}}, "formation_energy_from_the_elements_in_mid_gap": {"VASP_eV": 3.74, "dft_eV": 3.7, "difference_as_percent": -1.2}, "search_by_charge": {"+3": "It found no state more than 0.05 eV lower.", "+2": "It found no state more than 0.05 eV lower.", "+1": "It found no state more than 0.05 eV lower.", "−2": "It found no state more than 0.05 eV lower."}}}, "HSE06": {"method": {"name": "HSE06 supercell at one k-point, with the atoms relaxed from where r²SCAN left them after a search in PBEsol, and from its own state with a further hole, and corrected for its size, with r²SCAN's changes of energy in a larger supercell of 128 atoms", "program": "Our DFT code, after the semilocal runs in VASP 6.6.1, with our own scripts for the search, the relaxations and the size correction", "known_error": "As it's run here, against 18 measured levels of s and p elements on a site (13 in Si or Ge), this method was 0.08 eV off on average, or 9% of the gap (36% at worst), and mostly too high, where guessing mid-gap is 32% off. That passed our mark. The tests of the method as it's run here weren't blind: the calculation, and our rules for which values count, were refined after results on those cases had been seen, though nothing was fitted to them. It usually binds a localised hole less deeply than the study in r²SCAN does."}, "values": {"host_band_gap_eV": 5.35, "stable_charges": null, "transition_levels": [{"charges": "+1/0", "above_valence_band_eV": null, "below_conduction_band_eV": null}, {"charges": "0/-1", "above_valence_band_eV": null, "below_conduction_band_eV": null}, {"charges": "-1/-2", "above_valence_band_eV": 1.72, "below_conduction_band_eV": 3.63}], "capture_of_a_carrier": {"charge_before": -1, "captures": "electron", "zero_phonon_line_eV": 3.63, "relaxation_energy_eV": 0.74, "mean_phonon_energy_meV": 73, "huang_rhys_factor": 10.1, "classical_barrier_to_nonradiative_capture_eV": 2.85, "emission_peak_if_radiative_eV": 2.89, "emission_width_at_300_K_eV": 0.58}}}, "DD-RSH-CAM": {"method": {"name": "DD-RSH-CAM supercell at one k-point, with the atoms relaxed from where r²SCAN left them after a search in PBEsol, and from its own state with a further hole, and corrected for its size, with r²SCAN's changes of energy in a larger supercell of 128 atoms", "program": "Our DFT code, after the semilocal runs in VASP 6.6.1, with our own scripts for the search, the relaxations and the size correction", "known_error": "As it's run here, against 16 measured levels of s and p elements on a site (13 in Si or Ge), this method was 0.10 eV off on average, or 10% of the gap (42% at worst), and mostly too high, where guessing mid-gap is 31% off. That passed our mark. It gave no value for 2 more. The tests of the method as it's run here weren't blind: the calculation, and our rules for which values count, were refined after results on those cases had been seen, though nothing was fitted to them. Localised holes have come out over 1 eV too deep, which for Li in MgO is over 150% of the measured depth."}, "values": {"host_band_gap_eV": 6.0, "stable_charges": null, "transition_levels": [{"charges": "0/-1", "above_valence_band_eV": null, "below_conduction_band_eV": null}, {"charges": "-1/-2", "above_valence_band_eV": 2.32, "below_conduction_band_eV": 3.69}], "capture_of_a_carrier": {"charge_before": -1, "captures": "electron", "zero_phonon_line_eV": 3.69, "relaxation_energy_eV": 0.79, "mean_phonon_energy_meV": 74, "huang_rhys_factor": 10.7, "classical_barrier_to_nonradiative_capture_eV": 2.63, "emission_peak_if_radiative_eV": 2.89, "emission_width_at_300_K_eV": 0.6}}}}, "formation_energy_from_the_elements_in_mid_gap": {"about": "The guest comes from its element at 0 K, and any atom that it replaces returns to its own, so no compound limits their chemical potentials. The Fermi level is in the middle of HSE06's gap, and each method has its own lowest charge there. The elements have r²SCAN's structures and magnetic orders in each method, but for weak moments and moves worth under 0.05 eV, and any change that r²SCAN found in a larger supercell is added in each, unless the notes on HSE06 say otherwise. Unless it's noted otherwise, the r²SCAN and rev-vdW-DF2 values are VASP's, shifted by our DFT code's difference from it on single points in r²SCAN. The HSE06 value comes from the same code and supercells as its levels, with no dispersion forces. The rev-vdW-DF2 value comes from single points in VASP on r²SCAN's structures and spins, at each charge within 0.5 eV of the lowest in r²SCAN. HSE06's and rev-vdW-DF2's formation energies haven't been checked against measurements.", "r²SCAN": {"program": "VASP, shifted towards our DFT code", "charge": -2, "energy_eV": 3.7}, "HSE06": {"no_value": "It isn't settled in this method."}, "rev-vdW-DF2": {"program": "VASP, shifted towards our DFT code", "charge": -2, "energy_eV": 3.45}, "agreement": {"on_the_sign": "they agree", "spread_eV": 0.25, "spread_as_percent_of_the_mean_size": 7}}, "explaining_quantities": {"about": "These are for the first supercell, and the charges that came out stable, except those whose energy is only an estimate. Each functional relaxes from the last one's structure, and stops once it's predicted to gain under 8 meV more (16 in r²SCAN, after its first step), so distances may be a few hundredths of an Å off its own minimum, or still the last one's. One k-point can split bonds that should be equal, by as much as 6% for a soft centre in a narrow gap, and so a splitting of that size doesn't show a real distortion. A guest's move off its site may be false too. Orbitals are Kohn–Sham ones at the supercell's one k-point, which misses the band edges, and count from that functional's own valence-band top with no correction for the cell's charge, so they aren't transition levels. The nearest atoms needn't all be bonded.", "host_band_edges_on_r²SCAN's_structure_with_the_mean_potentials_aligned": {"r²SCAN": {"valence_band_top_eV": 0.0, "conduction_band_bottom_eV": 4.67}, "HSE06": {"valence_band_top_eV": -0.62, "conduction_band_bottom_eV": 4.72}}, "host_static_permittivity_in_r²SCAN_principal_values": [8.4, 8.5, 10.1], "r²SCAN": {"moments_and_shares": "within VASP's atomic spheres", "nearest_atoms_of_the_replaced_atom_Å": {"N": [1.87, 1.87, 1.93, 1.95]}, "by_charge": {"+3": {"is_settled": false, "nearest_atoms_Å": {"N": [1.88, 1.96, 2.0, 2.0]}, "guest_off_its_site_Å": 0.79, "largest_move_of_a_host_atom_Å": 0.94, "the_cell's_moment_μB": 1, "moment_on_the_guest_μB": 0.01, "highest_filled_orbital": {"eV": 0.21, "percent_on_the_guest": 5}, "lowest_empty_orbital": {"eV": 1.18, "percent_on_the_guest": 3}}, "+2": {"is_settled": false, "nearest_atoms_Å": {"N": [1.92, 1.97, 1.98, 1.98]}, "guest_off_its_site_Å": 0.67, "largest_move_of_a_host_atom_Å": 0.87, "the_cell's_moment_μB": 2, "moment_on_the_guest_μB": 0.01, "highest_filled_orbital": {"eV": 0.65, "percent_on_the_guest": 1}, "lowest_empty_orbital": {"eV": 1.53, "percent_on_the_guest": 2}}, "+1": {"is_settled": false, "no_atom_moved_in_this_functional": true, "nearest_atoms_Å": {"N": [1.93, 1.98, 2.03, 2.03]}, "guest_off_its_site_Å": 0.48, "largest_move_of_a_host_atom_Å": 0.83, "the_cell's_moment_μB": 1, "moment_on_the_guest_μB": 0.01, "highest_filled_orbital": {"eV": 0.16, "percent_on_the_guest": 3}, "lowest_empty_orbital": {"eV": 1.3, "percent_on_the_guest": 4}}, "-1": {"is_settled": false, "nearest_atoms_Å": {"N": [2.01, 2.02, 2.03]}, "guest_off_its_site_Å": 0.14, "largest_move_of_a_host_atom_Å": 0.29, "percent_of_the_trapped_carrier_on_the_guest": 2}, "-2": {"is_settled": false, "no_atom_moved_in_this_functional": true, "nearest_atoms_Å": {"N": [1.99, 2.02, 2.08, 2.24]}, "guest_off_its_site_Å": 0.02, "largest_move_of_a_host_atom_Å": 0.27, "the_cell's_moment_μB": 0, "highest_filled_orbital": {"eV": 0.63, "percent_on_the_guest": 2}, "lowest_empty_orbital": {"eV": 5.36, "percent_on_the_guest": 0}}}}, "HSE06": {"moments_and_shares": "Hirshfeld's and Voronoi's, in our DFT code", "nearest_atoms_of_the_replaced_atom_Å": {"N": [1.88, 1.88, 1.93, 1.96]}, "by_charge": {"+3": {"is_settled": false, "nearest_atoms_Å": {"N": [1.87, 1.96, 2.0, 2.0]}, "guest_off_its_site_Å": 0.8, "largest_move_of_a_host_atom_Å": 0.96, "the_cell's_moment_μB": 1, "moment_on_the_guest_μB": 0.02, "highest_filled_orbital": {"eV": 0.15, "percent_on_the_guest": 5}, "lowest_empty_orbital": {"eV": 2.36, "percent_on_the_guest": 5}}, "+1": {"is_settled": false, "nearest_atoms_Å": {"N": [1.93, 1.98, 2.03, 2.03]}, "guest_off_its_site_Å": 0.48, "largest_move_of_a_host_atom_Å": 0.84, "the_cell's_moment_μB": 1, "moment_on_the_guest_μB": 0.03, "highest_filled_orbital": {"eV": 0.11, "percent_on_the_guest": 3}, "lowest_empty_orbital": {"eV": 2.33, "percent_on_the_guest": 7}}, "0": {"is_settled": false, "nearest_atoms_Å": {"N": [1.94, 1.97, 2.05, 2.35]}, "guest_off_its_site_Å": 0.2, "largest_move_of_a_host_atom_Å": 0.32, "the_cell's_moment_μB": 2, "moment_on_the_guest_μB": 0.03, "highest_filled_orbital": {"eV": 0.32, "percent_on_the_guest": 3}, "lowest_empty_orbital": {"eV": 1.74, "percent_on_the_guest": 3}}, "-1": {"is_settled": false, "nearest_atoms_Å": {"N": [2.02, 2.03, 2.03, 2.16]}, "guest_off_its_site_Å": 0.16, "largest_move_of_a_host_atom_Å": 0.3, "the_cell's_moment_μB": 1, "moment_on_the_guest_μB": 0.01, "highest_filled_orbital": {"eV": 0.39, "percent_on_the_guest": 3}, "lowest_empty_orbital": {"eV": 1.81, "percent_on_the_guest": 3}}, "-2": {"is_settled": false, "nearest_atoms_Å": {"N": [2.0, 2.02, 2.09, 2.25]}, "guest_off_its_site_Å": 0.02, "largest_move_of_a_host_atom_Å": 0.28, "the_cell's_moment_μB": 0, "highest_filled_orbital": {"eV": 0.53, "percent_on_the_guest": 3}, "lowest_empty_orbital": {"eV": 6.23, "percent_on_the_guest": 0}}}}, "DD-RSH-CAM": {"moments_and_shares": "Hirshfeld's and Voronoi's, in our DFT code", "nearest_atoms_of_the_replaced_atom_Å": {"N": [1.87, 1.87, 1.94, 1.96]}, "by_charge": {"+4": {"is_settled": false, "nearest_atoms_Å": {"N": [1.94, 2.0, 2.07, 2.31]}, "guest_off_its_site_Å": 0.6, "largest_move_of_a_host_atom_Å": 1.76, "the_cell's_moment_μB": 0, "highest_filled_orbital": {"eV": 0.0, "percent_on_the_guest": 4}, "lowest_empty_orbital": {"eV": 3.71, "percent_on_the_guest": 2}}, "+3": {"is_settled": false, "nearest_atoms_Å": {"N": [1.87, 1.96, 2.0, 2.0]}, "guest_off_its_site_Å": 0.82, "largest_move_of_a_host_atom_Å": 0.97, "the_cell's_moment_μB": 1, "moment_on_the_guest_μB": 0.02, "highest_filled_orbital": {"eV": 0.15, "percent_on_the_guest": 6}, "lowest_empty_orbital": {"eV": 3.43, "percent_on_the_guest": 6}}, "0": {"is_settled": false, "nearest_atoms_Å": {"N": [1.97, 2.1, 2.2, 2.23]}, "guest_off_its_site_Å": 0.24, "largest_move_of_a_host_atom_Å": 0.27, "the_cell's_moment_μB": 2, "moment_on_the_guest_μB": 0.04, "highest_filled_orbital": {"eV": 0.24, "percent_on_the_guest": 4}, "lowest_empty_orbital": {"eV": 2.47, "percent_on_the_guest": 6}}, "-1": {"is_settled": false, "nearest_atoms_Å": {"N": [2.02, 2.03, 2.16, 2.16]}, "guest_off_its_site_Å": 0.17, "largest_move_of_a_host_atom_Å": 0.3, "the_cell's_moment_μB": 1, "moment_on_the_guest_μB": 0.01, "highest_filled_orbital": {"eV": 0.37, "percent_on_the_guest": 4}, "lowest_empty_orbital": {"eV": 3.02, "percent_on_the_guest": 4}}, "-2": {"is_settled": false, "nearest_atoms_Å": {"N": [2.01, 2.03, 2.1, 2.26]}, "guest_off_its_site_Å": 0.02, "largest_move_of_a_host_atom_Å": 0.29, "the_cell's_moment_μB": 0, "highest_filled_orbital": {"eV": 0.53, "percent_on_the_guest": 4}, "lowest_empty_orbital": {"eV": 7.1, "percent_on_the_guest": 1}}}}}, "structure": {"host": {"relaxed_in": "r²SCAN", "relaxed_by": "our DFT code", "cell": {"a": 10.037, "b": 6.322, "c": 7.426, "beta": 132.42}, "sites": [["Sc", "2a", 0, 0, 0], ["Al", "2a", 0.0914, 0, 0.6677], ["Al", "2a", 0.5068, 0, 0.0055], ["Al", "2a", 0.5827, 0, 0.6645], ["Al", "4b", 0.2545, 0.253, 0.5017], ["Al", "4b", 0.3413, 0.2476, 0.1728], ["N", "2a", 0.2063, 0, 1.0004], ["N", "2a", 0.2828, 0, 0.6684], ["N", "2a", 0.7005, 0, 0.0034], ["N", "2a", 0.7621, 0, 0.6476], ["N", "4b", 0.0329, 0.2643, 0.1804], ["N", "4b", 0.4455, 0.2523, 0.5034]], "starting_structure": "an ordered model of a disordered alloy, made by putting other elements into a structure from the Materials Project or the Crystallography Open Database and relaxing it with the learned potential PET-OMat"}, "defect_in_r²SCAN": {"supercell_vectors_Å": [[-5.012, 6.322, 5.48], [5.012, 6.322, -5.48], [-5.026, 6.322, -5.484]], "the_16_nearest_atoms_from_the_guest_by_charge_Å": {"+3, not settled": [["N", -1.16, -0.01, -1.48], ["N", 1.89, -0.01, 0.5], ["N", -0.9, 0.59, 1.68], ["N", -0.91, -0.6, 1.68], ["Al", 2.01, -0.01, -1.45], ["Al", -0.59, 1.59, -2.22], ["Al", -0.58, -1.61, -2.22], ["Al", 2.11, 1.6, 1.49], ["Al", 2.11, -1.61, 1.49], ["N", 1.34, 1.59, -2.23], ["N", 1.34, -1.61, -2.23], ["Sc", -0.68, 2.93, 0.62], ["Sc", -0.68, -2.94, 0.62], ["Al", -3.03, -0.01, -1.31], ["N", 1.42, 3.08, 0.55], ["N", 1.42, -3.09, 0.55]], "+2, not settled": [["N", -1.1, 0.0, -1.58], ["N", 1.93, 0.0, 0.39], ["N", -1.02, -0.64, 1.57], ["N", -1.02, 0.65, 1.56], ["Al", 2.04, 0.0, -1.54], ["Al", -0.52, 1.59, -2.33], ["Al", -0.52, -1.6, -2.33], ["Al", 2.14, 1.6, 1.38], ["Sc", -0.63, 2.89, 0.51], ["Al", 2.14, -1.6, 1.38], ["Sc", -0.63, -2.89, 0.51], ["N", 1.4, 1.6, -2.34], ["N", 1.4, -1.61, -2.34], ["Al", -2.97, 0.0, -1.42], ["N", 1.47, 3.09, 0.43], ["N", 1.47, -3.09, 0.43]], "+1, not settled": [["N", -0.95, 0.0, -1.68], ["N", 1.95, 0.0, 0.3], ["N", -1.13, 0.71, 1.53], ["N", -1.13, -0.71, 1.53], ["Al", 2.16, 0.0, -1.59], ["Al", -0.36, 1.6, -2.43], ["Al", -0.36, -1.6, -2.43], ["Sc", -0.48, -2.91, 0.42], ["Sc", -0.48, 2.91, 0.42], ["Al", 2.24, -1.59, 1.28], ["Al", 2.24, 1.59, 1.28], ["Al", -2.83, 0.0, -1.55], ["N", 1.56, 1.61, -2.44], ["N", 1.56, -1.61, -2.44], ["N", 1.59, 3.1, 0.33], ["N", 1.59, -3.1, 0.33]], "-1, not settled": [["N", -0.78, -1.44, 1.17], ["N", -0.78, 1.45, 1.17], ["N", -0.69, 0.01, -1.91], ["N", 2.16, 0.01, 0.09], ["Al", 2.4, 0.01, -1.76], ["Sc", -0.15, -3.05, 0.1], ["Sc", -0.15, 3.06, 0.1], ["Al", -2.55, 0.01, -1.75], ["Al", 2.46, -1.58, 1.03], ["Al", -0.11, -1.57, -2.67], ["Al", -0.11, 1.59, -2.67], ["Al", 2.46, 1.59, 1.03], ["N", -3.17, 0.01, 0.06], ["Al", -2.65, -1.52, 1.04], ["Al", -2.65, 1.53, 1.04], ["Al", -0.09, -1.54, 2.88]], "-2, not settled": [["N", -0.66, -1.56, 1.05], ["N", -0.66, 1.6, 1.05], ["N", -0.59, 0.01, -2.0], ["N", 2.24, 0.01, 0.0], ["N", -3.04, 0.01, -0.02], ["Al", -2.45, 0.01, -1.84], ["Al", -2.49, -1.53, 0.93], ["Al", -2.49, 1.56, 0.93], ["Sc", -0.03, -3.09, -0.01], ["Al", 2.49, 0.01, -1.85], ["Sc", -0.03, 3.11, -0.01], ["Al", 2.55, -1.57, 0.93], ["Al", 0.0, -1.55, 2.73], ["Al", 2.55, 1.59, 0.93], ["Al", 0.0, 1.58, 2.73], ["Al", -0.01, -1.57, -2.76]]}}}, "notes": {"on all the methods": ["Charges from +4 to −2 were calculated, in a supercell of 64 atoms whose images lie 9.8 Å apart. There, at one mean-value k-point, away from Γ, VASP relaxed 204 defect structures with PBEsol, and then, with r²SCAN, the best at each charge that the defect held. A relaxation stops, often at its first step in the second functional, once it is predicted to gain under 4 meV more in the first or 8 meV in the second (16 after its first step), and that gain is counted. One that runs out of steps may have up to 50 meV left. The size correction (after Kumagai and Oba) uses a static permittivity of 8.4 to 10.1 by axis. Of the structures in PBEsol, 76 began from random distortions on the reported site, at charges of +4, +3, +2, +1, 0, −1 and −2, and 18 of these came to no usable end. Where PBEsol left other forms near the best there, the lowest few were relaxed in r²SCAN too. Last, three in PBEsol began from the best structure of a nearby charge. That stage, with its finds carried to nearby charges, lowered the first supercell's own state by 0.09 eV at +4. Since the first supercell's size can decide between close structures, five more of them, at charges of +4, +3 and +2, were relaxed in r²SCAN in a larger one too. No clearly lower state came of that. Afterwards the best structure on the reported site was relaxed again in r²SCAN with another net moment: 0 μB at +2 and 2 μB at 0. Such starting structures were picked by the spins that a hybrid or a second code had found in a first pass, by close d orbitals, or by the next charge's new spin. That gave no clearly lower state that is counted. With 0 μB at +2 it is lower in the first supercell but higher in the larger one, and isn't counted. At the end the best structure on the reported site was also tried with the net moment that a hybrid had found in a first pass: 0 μB at +2. That one was relaxed in r²SCAN in the first supercell and, if it was sound there, in the larger one, which decides. At +2 it gave no clearly lower state that is counted in r²SCAN. Each of three sites of Al had its own search through the charges. The numbers here are for the site Al2, on which the defect costs least in PBEsol at a charge of −2. Of the five sites that Al has, only three were calculated.", "The levels on the other sites are only for information, and are from r²SCAN's energies in the first supercell, counted from HSE06's valence-band top. So a lower state on another site may have been missed.", "Only the nearest neighbours are listed, so longer bonds may be left out.", "An element's sites are numbered in the order in which the structure lists them.", "Every value leaves out spin–orbit coupling, which in r²SCAN hardly changes the host's gap.", "The host was relaxed with its symmetry kept. On a coarser k-mesh that both codes took, VASP's gap with the supercell's PAW files differs from our DFT code's in HSE06 by −0.011 eV (−0.2%), and in DD-RSH-CAM by −0.051 eV (−0.8%). The conduction-band bottom is set by our DFT code's gap, so depths below it from VASP's cells would change by as much against VASP's own.", "DD-RSH-CAM's share of exact exchange comes from the electronic permittivity in r²SCAN, and wasn't made self-consistent. Fitted to the screening in the random-phase approximation on r²SCAN's bands, its inverse range is 1.42 Å⁻¹.", "The search can still miss a lower structure. In 91 settled defects of a random sample, twelve further random starting structures at each charge that they held lowered the least energy at some Fermi level by over 0.1 eV in 11, in r²SCAN's first supercell. The median of those falls was 0.4 eV (17% of the gap), and the largest 1.9 eV. Counting unstable charges too, 27 of 424 states fell by over 0.1 eV. This record's values include no such further random structures.", "At a charge of +4, the stage with random starts replaced the search's earlier state, for a gain of under 0.5 eV. That earlier state may not have gone on to any larger supercell or hybrid, where it could be the lower. ", "To scale any error here, 0.1 eV is 1.9% of this crystal's gap in HSE06. The tests and other runs of ours that the methods' notes cite mostly used earlier builds of the programs."], "on r²SCAN": ["At a charge of +2, HSE06's search found another spin lower, by up to 0.21 eV. That may not have been run or counted in r²SCAN, so its energy there may be too high, and a level wrong or missing.", "Aligned by the mean electrostatic potential, HSE06's valence-band top lies 0.62 eV below r²SCAN's, and its conduction-band bottom 0.05 eV above r²SCAN's, whose gap is 4.67 eV with the supercell's settings. Unless it is said below, a deep level stays put while those edges move, so its depth changes by that edge's shift.", "With r²SCAN, VASP also relaxed the states that are stable or nearly so in a larger supercell, of 128 atoms whose images lie 11.9 Å apart, and corrected them likewise. That changed their energies by +1.02 eV at +4, +0.66 eV at +3, +0.47 eV at +2, +0.11 eV at +1, +0.09 eV at 0, +0.06 eV at −1, +0.02 eV at −1 with the hole trapped and +0.04 eV at −2. The results include those changes, while the structures and the relaxation that follows a capture are the first cell's. Any other charge takes the change of the nearest one that was repeated without a trapped carrier. Counting from the valence-band top, the first cell alone gave (+4/+3) at 0.08 eV; (+3/+2) at 0.66 eV; (+2/+1) at 0.90 eV; (+1/−1) unsettled at 0.99 eV; (−1/−2) at 1.97 eV. Not all of that is settled. A still larger cell might move (+3/+2) and (+2/+1) by up to as much again, either way.", "The charges' crossing (+1/−2) lies 1.30 eV above the valence-band top. At the level (−1/−2) the hole is localised on a pair of N that were 3.16 Å apart. Its energy is taken from the orbital that it empties, in the distorted cell with that orbital filled, since r²SCAN would spread it out, and moves with the valence-band top from r²SCAN to HSE06.", "At a charge of −2, it has 4 N at 1.99 to 2.24 Å, where Al had 4 N at 1.87 to 1.95 Å. At a charge of +1, with one unpaired electron and 80% of the atoms' spin on two N, it has 4 N at 1.93 to 2.03 Å, where Al had 4 N at 1.87 to 1.95 Å, and lies 0.5 Å off the site, and 2 N atoms have moved 0.8 Å off their sites, and two N have formed a bond of 1.43 Å. At a charge of +2, with two unpaired electrons and 80% of the atoms' spin on two N, it has 4 N at 1.92 to 1.98 Å, where Al had 4 N at 1.87 to 1.95 Å, and lies 0.7 Å off the site, and 2 N atoms have moved 0.9 Å off their sites, and two N have formed a bond of 1.28 Å. At a charge of +3, with one unpaired electron and 79% of the atoms' spin on two N, it has 4 N at 1.88 to 2.00 Å, where Al had 4 N at 1.87 to 1.95 Å, and lies 0.8 Å off the site, and 2 N atoms have moved 0.9 Å off their sites, and two N have formed a bond of 1.19 Å. At a charge of −1 the defect has the localised hole. It is shared by two N, which close from 3.16 to 2.89 Å and hold 34% and 32% of its orbital.", "At a charge of +4 it or the atoms near it can rearrange, but the best such structure that was found misses being stable by 0.28 eV where it comes nearest: it has 4 N at 1.96 to 2.28 Å, where Al had 4 N at 1.87 to 1.95 Å, and lies 0.6 Å off the site, and one N atom has moved 1.7 Å off its site, and two N have formed a bond of 1.30 Å.", "These energies put the crystal 84 meV per atom above its competing phases of other formulas, so it is taken as level with them, which narrows the chemical potentials' range or fixes them.", "At a charge of −1 the defect can capture an electron from the conduction-band bottom, which frees 3.35 eV. The atoms then move, by 1.3 amu^½ Å in mass-weighted distance, and give 0.63 eV to phonons, so the emission peaks at 2.72 eV. Of that relaxation, 0.19 eV is the correction for the cell's size, mostly for the ions' polarisation beyond it. The motion and its forces are only those within the cell. By the forces that set off that motion, the phonons' mean energy is 72 meV, and so the Huang–Rhys factor is 8.7. That makes the band 0.50 eV wide at half its height in the cold, and 0.54 eV at 300 K. The two states' parabolas cross 2.9 eV up, which is the classical barrier to capture without light. Any error in HSE06's gap passes into these energies. Stiff modes rule the phonons' mean energy, so the Huang–Rhys factor is a lower bound. In our tests of an earlier version of this method in GaN, emission peaks were 0.15 to 0.9 eV too low, or 4 to 26% of its gap.", "At a charge of +3 the last hole lies on the host, is repelled by the defect, and is bound by less than the valence-band top moves from r²SCAN to HSE06, so that charge isn't counted. The closed shell at a charge of 0 came out unstable beside a stable open one, from whose structure it may not have been started. So a lower form or spin of it may have been missed, and its energy and levels aren't settled. By this method a hole also traps itself in the perfect crystal, by 0.40 eV, so no more than the rest of its depth binds it to the defect. Whether a charge more positive than +2 is stable isn't known, since that turns on an energy that this method can't give.", "These numbers aren't settled, and are only for information. The charges that came out stable are +3, +2, +1, −1 and −2. With the Fermi level at the valence-band top, the formation energy came out at 2.75 eV at a charge of +4, 2.48 eV at +3 and 4.54 eV at 0. Counted from the valence-band top, the runs put the level (+3/+2) at 0.47 eV and the level (+1/−1) at 0.95 eV.", "N₂ is taken as no richer than at 1000 K and 1 bar, and all else is at 0 K. With the Fermi level less than 1.66 eV below the conduction-band bottom its energy is below zero, so it would form until it had pushed the Fermi level back. No growth is in equilibrium with so unstable a crystal. ", "The level (+2/+1) lies inside r²SCAN's own valence band, and would leave the gap if it moved with that edge to HSE06's. By this method, the last hole at a charge of +2 is bound hardly more deeply, if at all, than one that traps itself in the perfect crystal, which gains 0.40 eV with its self-interaction avoided. So it may belong or pass to the host, and that charge may not be stable. Its structure at a charge of 0 isn't described here, and may differ by bonds that are broken or made. HSE06 often makes so wide a gap too narrow, by a few tenths of an eV or, in the widest, by over 2 eV, so levels may lie further from one edge or both than is given, and one just inside the true gap may be missed. The edges' error also passes into the formation energies of charged states, and of those with a shallow or localised carrier.", "The chemical potentials rest on energies at 0 K in r²SCAN, by our DFT code, of the elements, the host and any competing phases, each relaxed within its symmetry and searched for lower magnetic states in small cells. Those phases were picked from lists of known and predicted crystals by earlier calculations and learned potentials' estimates, so one may have been missed. Unmeasured cells that seem to be only the host with a little of the guest weren't counted."], "on HSE06": ["Our DFT code then relaxed the perfect cell and nine of the defect's structures in HSE06, on the same lattice. The perfect cell's atoms moved by up to 0.01 Å, which gained 0.01 eV, and the defect's structures were given the same moves beforehand. The valence-band top and the gap of 5.35 eV are HSE06's by our DFT code for the crystal's own cell, whose atoms were relaxed likewise, but on a k-mesh and with its symmetry kept. That hardly changed the gap.", "The study in r²SCAN has these doubts. At a charge of +3 the last hole lies on the host, is repelled by the defect, and is bound by less than the valence-band top moves from r²SCAN to HSE06, so that charge isn't counted. The closed shell at a charge of 0 came out unstable beside a stable open one, from whose structure it may not have been started. So a lower form or spin of it may have been missed, and its energy and levels aren't settled. By this method a hole also traps itself in the perfect crystal, by 0.40 eV, so no more than the rest of its depth binds it to the defect. Whether a charge more positive than +2 is stable isn't known, since that turns on an energy that this method can't give. But for a further hole, the hybrid started only from its structures, so a level beside a charge of 0 isn't settled here either.", "A charge of +3 isn't counted, since in r²SCAN the last carrier at +3 lies on the host, and is repelled by the defect.", "At each structure's end our DFT code searched for a lower electronic state, with the net spin free. The atoms were held in that search, so it can miss a state that is lower only once they have moved. At a charge of +2 the state that counts is that search's, with no net spin, and lies 0.21 eV below the state with two unpaired electrons from which the search began, which is part of its gain on relaxing.", "At a charge of 0 the defect was also relaxed from this hybrid's state at a charge of −1, with a further hole put on another N nearby, which gave the state that counts, whose gain on relaxing is from there. It takes the larger supercell's change at −1, whatever is said of its own charge.", "With r²SCAN, VASP also relaxed the states that are stable or nearly so in a larger supercell, of 128 atoms whose images lie 11.9 Å apart, and corrected them likewise. That changed their energies by +1.02 eV at +4, +0.66 eV at +3, +0.47 eV at +2, +0.11 eV at +1, +0.09 eV at 0, +0.02 eV at −1 and +0.04 eV at −2. HSE06 wasn't run in that cell, and its energies at those charges are given the same changes. A still larger cell might move a level by up to as much again, either way. Any other charge takes the change of the nearest one that was repeated without a trapped carrier. Where its own hole is spread and not trapped, that state takes the change of the one without it. But the hybrid's state takes +0.79 eV at +2 instead, which is r²SCAN's change for another of its structures or spins.", "As the Fermi level rises through the gap, the defect's charge seems to go from +3 to +1, then 0, then −1, then −2. (+3/+1) isn't settled, and came out 0.56 eV above the valence-band top and 4.78 eV below the conduction-band bottom. It takes more than one electron at once, but there the charge +2 lies 0.04 eV higher, so near that a negative U isn't shown. (+1/0) isn't settled, and came out 0.88 eV above the valence-band top and 4.46 eV below the conduction-band bottom. (0/−1) isn't settled, and came out 1.14 eV above the valence-band top and 4.20 eV below the conduction-band bottom. (−1/−2) lies 1.72 eV above the valence-band top and 3.63 eV below the conduction-band bottom.", "Counting from the valence-band top, the study from r²SCAN's energies, in the same gap, has (+3/+2) at 0.47 eV; (+2/+1) at 0.53 eV; (+1/−1) unsettled at 0.95 eV; (−1/−2) at 1.99 eV. That study's energy at a charge of −1 isn't plain r²SCAN's, whose self-interaction tends to spread a carrier. The trapped hole's energy is taken from its orbital, as calculated in the same structure without that carrier. Not all of that study's levels are settled.", "At a charge of −2, it has 4 N at 2.00 to 2.25 Å, where Al had 4 N at 1.88 to 1.95 Å. At a charge of 0, with two unpaired electrons and 74% of the atoms' spin on three N, it has 4 N at 1.94 to 2.35 Å, where Al had 4 N at 1.88 to 1.95 Å. At a charge of +1, with one unpaired electron and 72% of the atoms' spin on two N, it has 4 N at 1.93 to 2.03 Å, where Al had 4 N at 1.88 to 1.95 Å, and lies 0.5 Å off the site, and 2 N atoms have moved 0.8 Å off their sites, and two N have formed a bond of 1.42 Å. At a charge of +3, with one unpaired electron and 71% of the atoms' spin on two N, it has 4 N at 1.87 to 2.00 Å, where Al had 4 N at 1.88 to 1.95 Å, and lies 0.8 Å off the site, and 2 N atoms have moved 1.0 Å towards the defect's site, and two N have formed a bond of 1.17 Å.", "At a charge of +4 it can rearrange, but the best such structure that was found misses being stable by 0.30 eV where it comes nearest: it has 4 N at 1.94 to 2.30 Å, where Al had 4 N at 1.88 to 1.95 Å, and lies 0.6 Å off the site, and one N atom has moved 1.7 Å off its site, and two N have formed a bond of 1.26 Å.", "The defect's own relaxation in HSE06 gained 0.11 eV at +4, 0.08 eV at +3, 0.26 eV at +2, 0.03 eV at +1, 0.28 eV at 0, 0.01 eV at −1 and 0.01 eV at −2. With self-interaction taken out, the study in r²SCAN traps a hole 1.99 eV from the valence-band top, at a charge of −1. Methods can differ by half an eV or more on such a carrier, even on one structure.", "At a charge of −1 the defect can capture an electron from the conduction-band bottom, which frees 3.63 eV. The atoms then move, by 1.4 amu^½ Å in mass-weighted distance, and give 0.74 eV to phonons, so the emission peaks at 2.89 eV. Of that relaxation, 0.22 eV is the correction for the cell's size, mostly for the ions' polarisation beyond it. The motion and its forces are only those within the cell. By the forces that set off that motion, the phonons' mean energy is 73 meV, and so the Huang–Rhys factor is 10. That makes the band 0.54 eV wide at half its height in the cold, and 0.58 eV at 300 K. The two states' parabolas cross 2.8 eV up, which is the classical barrier to capture without light. Any error in HSE06's gap passes into these energies. Stiff modes rule the phonons' mean energy, so the Huang–Rhys factor is a lower bound. This hybrid's light, as it's calculated here, wasn't checked against measurement.", "HSE06 often makes so wide a gap too narrow, by a few tenths of an eV or, in the widest, by over 2 eV, so levels may lie further from one edge or both than is given, and one just inside the true gap may be missed.", "The search can miss holes that are trapped on separate anions, and the hybrid was given a further start for them only where its notes say so, on one choice of atoms. So a state with several holes may lie lower than any here, by some tenths of an eV or more, which would move or add levels on the valence band's side.", "A further hole began with its spin parallel to the others. "], "on DD-RSH-CAM": ["Our DFT code then relaxed the perfect cell and nine of the defect's structures in DD-RSH-CAM, on the same lattice. The perfect cell's atoms moved by up to 0.01 Å, which gained 0.01 eV, and the defect's structures were given the same moves beforehand. The valence-band top and the gap of 6.00 eV are DD-RSH-CAM's by our DFT code for the crystal's own cell, whose atoms were relaxed likewise, but on a k-mesh and with its symmetry kept. That hardly changed the gap. DD-RSH-CAM's share of exact exchange falls from 100% at short range to 22% at long range, which is the inverse of the crystal's electronic permittivity, and is half way between at 0.3 Å.", "The study in r²SCAN has these doubts. At a charge of +3 the last hole lies on the host, is repelled by the defect, and is bound by less than the valence-band top moves from r²SCAN to HSE06, so that charge isn't counted. The closed shell at a charge of 0 came out unstable beside a stable open one, from whose structure it may not have been started. So a lower form or spin of it may have been missed, and its energy and levels aren't settled. By this method a hole also traps itself in the perfect crystal, by 0.40 eV, so no more than the rest of its depth binds it to the defect. Whether a charge more positive than +2 is stable isn't known, since that turns on an energy that this method can't give. But for a further hole, the hybrid started only from its structures, so a level beside a charge of 0 isn't settled here either.", "A charge of +4 or +3 isn't counted, since in r²SCAN the last carrier at +3 lies on the host, and is repelled by the defect.", "At each structure's end our DFT code searched for a lower electronic state, with the net spin free. The atoms were held in that search, so it can miss a state that is lower only once they have moved. At a charge of +2 the state that counts is that search's, with no net spin, and lies 0.19 eV below the state with two unpaired electrons from which the search began, which is part of its gain on relaxing.", "At a charge of 0 the defect was also relaxed from this hybrid's state at a charge of −1, with a further hole put on another N nearby, which gave the state that counts, whose gain on relaxing is from there. It takes the larger supercell's change at −1, whatever is said of its own charge.", "With r²SCAN, VASP also relaxed the states that are stable or nearly so in a larger supercell, of 128 atoms whose images lie 11.9 Å apart, and corrected them likewise. That changed their energies by +1.02 eV at +4, +0.66 eV at +3, +0.47 eV at +2, +0.11 eV at +1, +0.09 eV at 0, +0.02 eV at −1 and +0.04 eV at −2. DD-RSH-CAM wasn't run in that cell, and its energies at those charges are given the same changes. A still larger cell might move a level by up to as much again, either way. Any other charge takes the change of the nearest one that was repeated without a trapped carrier. Where its own hole is spread and not trapped, that state takes the change of the one without it. But the hybrid's state takes +0.79 eV at +2 instead, which is r²SCAN's change for another of its structures or spins.", "As the Fermi level rises through the gap, the defect's charge seems to go from +4 to +3, then 0, then −1, then −2. (+4/+3) isn't settled, and came out 0.18 eV above the valence-band top and 5.82 eV below the conduction-band bottom. (+3/0) isn't settled, and came out 1.16 eV above the valence-band top and 4.84 eV below the conduction-band bottom. It takes more than one electron at once, but there the charge +2 lies 0.02 eV higher and +1 lies 0.02 eV higher, so near that a negative U isn't shown. (0/−1) isn't settled, and came out 1.66 eV above the valence-band top and 4.34 eV below the conduction-band bottom. (−1/−2) lies 2.32 eV above the valence-band top and 3.69 eV below the conduction-band bottom.", "Counting from the valence-band top, the study from r²SCAN's energies, in HSE06's gap of 5.3 eV, has (+3/+2) at 0.47 eV; (+2/+1) at 0.53 eV; (+1/−1) unsettled at 0.95 eV; (−1/−2) at 1.99 eV. That puts (+3/+2) 4.87 eV, (+2/+1) 4.81 eV and (−1/−2) 3.35 eV below HSE06's conduction-band bottom. That study's energy at a charge of −1 isn't plain r²SCAN's, whose self-interaction tends to spread a carrier. The trapped hole's energy is taken from its orbital, as calculated in the same structure without that carrier. Not all of that study's levels are settled.", "At a charge of −2, it has 4 N at 2.01 to 2.26 Å, where Al had 4 N at 1.87 to 1.96 Å. At a charge of 0, with two unpaired electrons and 71% of the atoms' spin on two N, it has 4 N at 1.97 to 2.23 Å, where Al had 4 N at 1.87 to 1.96 Å. At a charge of +3, with one unpaired electron and 73% of the atoms' spin on two N, it has 4 N at 1.87 to 2.00 Å, where Al had 4 N at 1.87 to 1.96 Å, and lies 0.8 Å off the site, and 2 N atoms have moved 1.0 Å towards the defect's site, and two N have formed a bond of 1.15 Å. At a charge of +4, it has 4 N at 1.94 to 2.31 Å, where Al had 4 N at 1.87 to 1.96 Å, and lies 0.6 Å off the site, and one N atom has moved 1.8 Å off its site, and two N have formed a bond of 1.25 Å.", "The defect's own relaxation in DD-RSH-CAM gained 0.20 eV at +4, 0.15 eV at +3, 0.28 eV at +2, 0.06 eV at +1, 0.37 eV at 0, 0.08 eV at −1 and 0.02 eV at −2. With self-interaction taken out, the study in r²SCAN traps a hole 1.99 eV from the valence-band top, at a charge of −1. Methods can differ by half an eV or more on such a carrier, even on one structure.", "At a charge of −1 the defect can capture an electron from the conduction-band bottom, which frees 3.69 eV. The atoms then move, by 1.3 amu^½ Å in mass-weighted distance, and give 0.79 eV to phonons, so the emission peaks at 2.89 eV. Of that relaxation, 0.21 eV is the correction for the cell's size, mostly for the ions' polarisation beyond it. The motion and its forces are only those within the cell. By the forces that set off that motion, the phonons' mean energy is 74 meV, and so the Huang–Rhys factor is 11. That makes the band 0.57 eV wide at half its height in the cold, and 0.60 eV at 300 K. The two states' parabolas cross 2.6 eV up, which is the classical barrier to capture without light. Any error in DD-RSH-CAM's gap passes into these energies. Stiff modes rule the phonons' mean energy, so the Huang–Rhys factor is a lower bound. This hybrid's light, as it's calculated here, wasn't checked against measurement.", "That near the valence-band top, and at so high a charge, (+4/+3) may not lie in the gap at all, given the error of the correction for the cell's size.", "The search can miss holes that are trapped on separate anions, and the hybrid was given a further start for them only where its notes say so, on one choice of atoms. So a state with several holes may lie lower than any here, by some tenths of an eV or more, which would move or add levels on the valence band's side.", "A further hole began with its spin parallel to the others. ", "This Li has no valence electron left to give once the defect's charge is −2, so at +4 the further holes are on the host's atoms."]}, "run_times": ["HSE06 single point, with a search for lower states, in our DFT code, 2 runs (64 atoms): 64 to 269 s each on 8 vCPUs (AMD EPYC, Intel Xeon).", "HSE06 relaxation, with a search for lower states, in our DFT code, 10 runs (64 atoms): 90 to 856 s each on 8 vCPUs (AMD EPYC, Intel Xeon).", "HSE06 band edges of the host in our DFT code (16 atoms): 15 s on 16 vCPUs (AMD EPYC).", "HSE06 relaxation of the host's own cell in our DFT code (16 atoms): 73 s on 8 vCPUs (Intel Xeon).", "HSE06 band edges of the host in our DFT code (16 atoms): 43 s on 8 vCPUs (AMD EPYC).", "DD-RSH-CAM single point, with a search for lower states, in our DFT code, 2 runs (64 atoms): 251 to 397 s each on 8 vCPUs (Intel Xeon).", "DD-RSH-CAM relaxation, with a search for lower states, in our DFT code, 10 runs (64 atoms): 223 to 3,975 s each on 8 vCPUs (AMD EPYC, Intel Xeon).", "DD-RSH-CAM band edges of the host in our DFT code (16 atoms): 23 s on 16 vCPUs (AMD EPYC).", "DD-RSH-CAM relaxation of the host's own cell in our DFT code (16 atoms): 127 s on 8 vCPUs (Intel Xeon).", "DD-RSH-CAM band edges of the host in our DFT code (16 atoms): 192 s on 8 vCPUs (Intel Xeon).", "HSE06 single point of a reference in our DFT code, 2 runs (1 atoms): 12 to 15 s each on 8 vCPUs (AMD EPYC, Intel Xeon).", "r²SCAN single point, with a search for lower states, in our DFT code, 6 runs (64 atoms): 32 to 111 s each on 8 vCPUs (AMD EPYC, Intel Xeon).", "r²SCAN single point of a reference in our DFT code, 2 runs (1 atoms): 3 to 6 s each on 8 vCPUs (AMD EPYC, Intel Xeon)."]}